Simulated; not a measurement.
{"material": "Sb(0001) on CaF₂(110) (fluorite structure)", "family": "metal films on oxides and halides", "design": {"metal": "Sb(0001)", "substrate": "CaF2(110)"}, "interface": "Sb(0001) on CaF₂(110) (fluorite structure)", "metal_structure": "α-arsenic", "model": "A clean film on a clean face, at 0 K. It is strained to a common cell with at least six of its atoms to a layer, and never to a smaller one or a multiple of that, even where the two lattices match, so it usually meets the face at many different sites. The work of adhesion is the work to part them, or twice the metal's surface energy if that is less. The contact angle follows from it by the Young–Dupré equation.", "method": "r²SCAN+rVV10 with PAW, in the DFT code. The learned potential PET-MAD searched for the face's reconstruction and the film's placing, and DFT relaxed the lowest that it found, with the ceramic's lower half held and the film's outer layers rigid. There is no dipole correction. Each material's crystal, the ceramic's surface energy and the metal's were calculated once beforehand, and aren't among this design's timed runs. The crystals are from the DFT code, and a surface energy whose method isn't given above is from the DFT code.", "check_against_measurements": {"summary": "The work of adhesion was compared with published wetting, mostly read at second hand (Harding 1970, Ogino 1973, Li 1992, Gladkikh 2015, and others). Nearly all is of liquid drops, whose works were divided by 0.78, the median ratio of the liquids' measured tensions to the calculated surface energies. On 46 pairs, changes were 0.73 J/m² off, against 0.84 for predicting none, but changes of substrate alone were no better than predicting none, and Fe, Co and Ni on silica came out about 1 J/m² too low. So the least change is supported only for a change of metal. A single contact angle, fitted to all pairs, does better, at 0.60. Pairs that reacted in the laboratory were left out, though some are allowed here, such as Ti on MgO. The angle was not scored, and the height and the barrier are unchecked. Three pairs that were found later, on Y₂O₃ and BaTiO₃, were missed by 0.4 to 0.6 J/m², and leave those figures nearly as they are. Only 16 of the listed crystals were compared, so the rest are unchecked, as are films of Sb, Bi and compounds.", "properties": {"work of adhesion": {"bar": "missed, with an error in a change of 0.73 J/m² where at most 0.45 was allowed, and 73% of signs right where 80% were needed", "least_change_taken_as_resolved": "0.8 J/m²"}}, "failed": {"a work of adhesion's change between two substrates": "an error in a change of 0.68 J/m², against a bar of 0.45 and 0.60 for predicting no change"}}, "work_of_adhesion_J_per_m2": 0.27, "work_to_part_J_per_m2": 0.27, "work_to_part_before_sides_relax_J_per_m2": 0.28, "work_to_part_by_PET_MAD_J_per_m2": 0.17, "given_back_as_sides_relax_J_per_m2": {"film": 0.01, "ceramic": 0.0}, "contact_angle_degrees": 95, "metal_surface_energy_J_per_m2": 0.3, "ceramic_surface_energy_mean_of_both_faces_J_per_m2": 0.86, "first_layer_above_highest_ceramic_atom_angstrom": 3.02, "first_layer_to_nearest_ceramic_atom": {"Sb–F": {"least_angstrom": 3.5, "mean_angstrom": 3.58, "film_atoms": 8, "film_atoms_near_the_least": 8, "near_means_within_angstrom": 0.35}, "Sb–Ca": {"least_angstrom": 3.31, "mean_angstrom": 3.57, "film_atoms": 8, "film_atoms_near_the_least": 5, "near_means_within_angstrom": 0.35}}, "in_the_top_angstrom_of_a_cell_of_the_bare_face": "2 F and 1 Ca", "area_angstrom2": 124.5, "film_principal_strains": [0.0218, -0.0614], "angle_as_laid_between_film_shortest_in_plane_bond_and_face_shortest_repeat_degrees": 27.9, "k_mesh": [3, 2, 1], "electron_barrier_with_HSE06_edges_eV": 5.13, "ceramic_HSE06_gap_on_its_mesh_eV": 9.52, "barrier_range_over_the_middle_atoms_eV": 0.2, "barrier_definition": "The bulk's HSE06 conduction edge, lined up on the electrostatic potential at the slab's middle atoms, less the slab's r²SCAN+rVV10 Fermi level. The range is the span of those atoms' line-ups. That span is between single sites of a thin, relaxed slab, and isn't the mean's error. In 173 test designs the innermost atoms alone moved the mean by at most about 0.25 eV.", "crystals": ["Sb is indexed in R-3m, with a = 4.328 Å, c = 11.344 Å, as DFT relaxed it. It started from the Crystallography Open Database's entry 9009655, which PET-MAD relaxed first."], "structure_relaxed_by_PET_MAD": {"cell_angstrom": [[7.66, 0.0, 0.0], [0.0, 16.248, 0.0], [0.0, 0.0, 31.266]], "elements": ["F", "F", "F", "F", "F", "F", "F", "F", "F", "F", "F", "F", "Ca", "Ca", "Ca", "Ca", "Ca", "Ca", "F", "F", "F", "F", "F", "F", "F", "F", "F", "F", "F", "F", "Ca", "Ca", "Ca", "Ca", "Ca", "Ca", "F", "F", "F", "F", "F", "F", "F", "F", "F", "F", "F", "F", "Ca", "Ca", "Ca", "Ca", "Ca", "Ca", "F", "F", "F", "F", "F", "F", "F", "F", "F", "F", "F", "F", "Ca", "Ca", "Ca", "Ca", "Ca", "Ca", "F", "F", "F", "F", "F", "F", "F", "F", "F", "F", "F", "F", "Ca", "Ca", "Ca", "Ca", "Ca", "Ca", "Sb", "Sb", "Sb", "Sb", "Sb", "Sb", "Sb", "Sb", "Sb", "Sb", "Sb", "Sb", "Sb", "Sb", "Sb", "Sb", "Sb", "Sb", "Sb", "Sb", "Sb", "Sb", "Sb", "Sb", "Sb", "Sb", "Sb", "Sb", "Sb", "Sb", "Sb", "Sb", "Sb", "Sb", "Sb", "Sb", "Sb", "Sb", "Sb", "Sb", "Sb", "Sb", "Sb", "Sb", "Sb", "Sb", "Sb", "Sb"], "positions_angstrom": [[1.915, 4.127, 5.501], [1.915, 9.543, 5.501], [1.915, 14.96, 5.501], [5.745, 4.127, 5.501], [5.745, 9.543, 5.501], [5.745, 14.96, 5.501], [1.915, 1.294, 5.5], [1.915, 6.711, 5.5], [1.915, 12.127, 5.5], [5.744, 1.294, 5.5], [5.744, 6.711, 5.5], [5.744, 12.127, 5.5], [7.659, 0.002, 5.657], [7.659, 5.419, 5.657], [7.659, 10.835, 5.657], [3.83, 0.002, 5.657], [3.83, 5.419, 5.657], [3.83, 10.835, 5.657], [7.659, 1.362, 7.443], [7.659, 6.778, 7.443], [7.659, 12.195, 7.443], [3.83, 1.362, 7.443], [3.83, 6.778, 7.443], [3.83, 12.195, 7.443], [7.66, 4.058, 7.443], [7.66, 9.474, 7.443], [7.66, 14.891, 7.443], [3.83, 4.058, 7.443], [3.83, 9.474, 7.443], [3.83, 14.891, 7.443], [1.915, 2.71, 7.361], [1.915, 8.126, 7.361], [1.915, 13.542, 7.361], [5.745, 2.71, 7.361], [5.745, 8.126, 7.361], [5.745, 13.542, 7.361], [1.915, 4.062, 9.341], [1.915, 9.478, 9.341], [1.915, 14.894, 9.341], [5.745, 4.062, 9.341], [5.745, 9.478, 9.341], [5.745, 14.894, 9.341], [1.915, 1.354, 9.341], [1.915, 6.77, 9.341], [1.915, 12.186, 9.341], [5.745, 1.354, 9.341], [5.745, 6.77, 9.341], [5.745, 12.186, 9.341], [0.0, 0.0, 9.342], [0.0, 5.416, 9.342], [0.0, 10.832, 9.342], [3.83, 0.0, 9.342], [3.83, 5.416, 9.342], [3.83, 10.832, 9.342], [7.657, 1.358, 11.265], [7.661, 6.78, 11.263], [7.654, 12.194, 11.259], [3.827, 1.364, 11.258], [3.824, 6.774, 11.266], [3.829, 12.193, 11.265], [7.653, 4.054, 11.259], [7.66, 9.468, 11.262], [7.658, 14.889, 11.264], [3.829, 4.054, 11.264], [3.825, 9.474, 11.265], [3.826, 14.884, 11.257], [1.91, 2.707, 11.336], [1.913, 8.124, 11.342], [1.91, 13.54, 11.337], [5.742, 2.706, 11.338], [5.74, 8.124, 11.338], [5.741, 13.54, 11.336], [1.901, 4.112, 13.233], [1.921, 9.532, 13.251], [1.912, 14.944, 13.242], [5.748, 4.11, 13.25], [5.734, 9.529, 13.236], [5.743, 14.946, 13.234], [1.909, 1.298, 13.238], [1.92, 6.712, 13.255], [1.901, 12.131, 13.234], [5.744, 1.295, 13.239], [5.732, 6.712, 13.232], [5.747, 12.132, 13.248], [7.657, -0.002, 13.05], [7.652, 5.42, 13.049], [7.653, 10.826, 13.05], [3.823, -0.001, 13.044], [3.824, 5.406, 13.054], [3.826, 10.839, 13.054], [7.394, 2.086, 16.32], [11.223, 0.046, 16.436], [7.388, 6.133, 16.412], [11.217, 4.113, 16.375], [7.39, 10.213, 16.421], [11.222, 8.171, 16.292], [7.392, 14.257, 16.325], [11.217, 12.235, 16.368], [12.581, 2.094, 17.905], [8.694, 0.049, 17.908], [12.535, 6.159, 17.911], [8.726, 4.093, 17.918], [12.531, 10.189, 17.908], [8.758, 8.171, 17.896], [12.58, 14.25, 17.91], [8.73, 12.254, 17.92], [10.19, 2.081, 20.474], [6.36, 0.05, 20.474], [10.19, 6.143, 20.474], [6.36, 4.112, 20.474], [10.19, 10.205, 20.474], [6.36, 8.174, 20.474], [10.19, 14.267, 20.474], [6.36, 12.236, 20.474], [7.636, 2.081, 21.985], [11.466, 0.05, 21.985], [7.636, 6.143, 21.985], [11.466, 4.112, 21.985], [7.636, 10.205, 21.985], [11.466, 8.174, 21.985], [7.636, 14.267, 21.985], [11.466, 12.236, 21.985], [12.743, 2.081, 24.256], [8.913, 0.05, 24.256], [12.743, 6.143, 24.256], [8.913, 4.112, 24.256], [12.743, 10.205, 24.256], [8.913, 8.174, 24.256], [12.743, 14.267, 24.256], [8.913, 12.236, 24.256], [10.19, 2.081, 25.766], [6.36, 0.05, 25.766], [10.19, 6.143, 25.766], [6.36, 4.112, 25.766], [10.19, 10.205, 25.766], [6.36, 8.174, 25.766], [10.19, 14.267, 25.766], [6.36, 12.236, 25.766]]}, "structure_relaxed_by_DFT": {"cell_angstrom": [[7.66, 0.0, 0.0], [0.0, 16.248, 0.0], [0.0, 0.0, 31.266]], "elements": ["F", "F", "F", "F", "F", "F", "F", "F", "F", "F", "F", "F", "Ca", "Ca", "Ca", "Ca", "Ca", "Ca", "F", "F", "F", "F", "F", "F", "F", "F", "F", "F", "F", "F", "Ca", "Ca", "Ca", "Ca", "Ca", "Ca", "F", "F", "F", "F", "F", "F", "F", "F", "F", "F", "F", "F", "Ca", "Ca", "Ca", "Ca", "Ca", "Ca", "F", "F", "F", "F", "F", "F", "F", "F", "F", "F", "F", "F", "Ca", "Ca", "Ca", "Ca", "Ca", "Ca", "F", "F", "F", "F", "F", "F", "F", "F", "F", "F", "F", "F", "Ca", "Ca", "Ca", "Ca", "Ca", "Ca", "Sb", "Sb", "Sb", "Sb", "Sb", "Sb", "Sb", "Sb", "Sb", "Sb", "Sb", "Sb", "Sb", "Sb", "Sb", "Sb", "Sb", "Sb", "Sb", "Sb", "Sb", "Sb", "Sb", "Sb", "Sb", "Sb", "Sb", "Sb", "Sb", "Sb", "Sb", "Sb", "Sb", "Sb", "Sb", "Sb", "Sb", "Sb", "Sb", "Sb", "Sb", "Sb", "Sb", "Sb", "Sb", "Sb", "Sb", "Sb"], "positions_angstrom": [[1.915, 4.127, 5.501], [1.915, 9.543, 5.501], [1.915, 14.96, 5.501], [5.745, 4.127, 5.501], [5.745, 9.543, 5.501], [5.745, 14.96, 5.501], [1.915, 1.294, 5.5], [1.915, 6.711, 5.5], [1.915, 12.127, 5.5], [5.744, 1.294, 5.5], [5.744, 6.711, 5.5], [5.744, 12.127, 5.5], [7.659, 0.002, 5.657], [7.659, 5.419, 5.657], [7.659, 10.835, 5.657], [3.83, 0.002, 5.657], [3.83, 5.419, 5.657], [3.83, 10.835, 5.657], [7.659, 1.362, 7.443], [7.659, 6.778, 7.443], [7.659, 12.195, 7.443], [3.83, 1.362, 7.443], [3.83, 6.778, 7.443], [3.83, 12.195, 7.443], [7.66, 4.058, 7.443], [7.66, 9.474, 7.443], [7.66, 14.891, 7.443], [3.83, 4.058, 7.443], [3.83, 9.474, 7.443], [3.83, 14.891, 7.443], [1.915, 2.71, 7.361], [1.915, 8.126, 7.361], [1.915, 13.542, 7.361], [5.745, 2.71, 7.361], [5.745, 8.126, 7.361], [5.745, 13.542, 7.361], [1.915, 4.062, 9.341], [1.915, 9.478, 9.341], [1.915, 14.894, 9.341], [5.745, 4.062, 9.341], [5.745, 9.478, 9.341], [5.745, 14.894, 9.341], [1.915, 1.354, 9.341], [1.915, 6.77, 9.341], [1.915, 12.186, 9.341], [5.745, 1.354, 9.341], [5.745, 6.77, 9.341], [5.745, 12.186, 9.341], [0.0, 0.0, 9.342], [0.0, 5.416, 9.342], [0.0, 10.832, 9.342], [3.83, 0.0, 9.342], [3.83, 5.416, 9.342], [3.83, 10.832, 9.342], [7.658, 1.358, 11.244], [7.661, 6.781, 11.24], [7.654, 12.197, 11.23], [3.827, 1.366, 11.233], [3.825, 6.776, 11.237], [3.831, 12.193, 11.244], [7.654, 4.052, 11.231], [7.66, 9.467, 11.239], [7.658, 14.89, 11.244], [3.831, 4.054, 11.244], [3.825, 9.473, 11.238], [3.827, 14.882, 11.232], [1.911, 2.708, 11.319], [1.917, 8.124, 11.325], [1.911, 13.54, 11.319], [5.745, 2.707, 11.322], [5.739, 8.124, 11.32], [5.744, 13.541, 11.322], [1.896, 4.118, 13.178], [1.923, 9.534, 13.201], [1.912, 14.948, 13.193], [5.754, 4.115, 13.2], [5.728, 9.533, 13.184], [5.738, 14.952, 13.186], [1.91, 1.3, 13.192], [1.924, 6.715, 13.202], [1.897, 12.129, 13.178], [5.741, 1.296, 13.189], [5.727, 6.714, 13.183], [5.753, 12.133, 13.2], [7.66, -0.001, 13.033], [7.657, 5.417, 13.017], [7.657, 10.831, 13.016], [3.826, -0.0, 13.01], [3.829, 5.412, 13.027], [3.83, 10.836, 13.029], [7.438, 2.097, 16.156], [11.269, 0.05, 16.313], [7.436, 6.145, 16.288], [11.264, 4.102, 16.235], [7.437, 10.204, 16.295], [11.269, 8.172, 16.13], [7.437, 14.25, 16.164], [11.265, 12.247, 16.225], [12.625, 2.098, 17.761], [8.71, 0.052, 17.747], [12.556, 6.166, 17.759], [8.757, 4.084, 17.768], [12.552, 10.184, 17.756], [8.807, 8.172, 17.756], [12.621, 14.248, 17.762], [8.762, 12.263, 17.768], [10.252, 2.081, 20.174], [6.422, 0.05, 20.174], [10.252, 6.143, 20.174], [6.422, 4.112, 20.174], [10.252, 10.205, 20.174], [6.422, 8.174, 20.174], [10.252, 14.267, 20.174], [6.422, 12.236, 20.174], [7.699, 2.081, 21.684], [11.529, 0.05, 21.684], [7.699, 6.143, 21.684], [11.529, 4.112, 21.684], [7.699, 10.205, 21.684], [11.529, 8.174, 21.684], [7.699, 14.267, 21.684], [11.529, 12.236, 21.684], [12.805, 2.081, 23.955], [8.976, 0.05, 23.955], [12.805, 6.143, 23.955], [8.976, 4.112, 23.955], [12.805, 10.205, 23.955], [8.976, 8.174, 23.955], [12.805, 14.267, 23.955], [8.976, 12.236, 23.955], [10.252, 2.081, 25.465], [6.422, 0.05, 25.465], [10.252, 6.143, 25.465], [6.422, 4.112, 25.465], [10.252, 10.205, 25.465], [6.422, 8.174, 25.465], [10.252, 14.267, 25.465], [6.422, 12.236, 25.465]]}, "run_times": ["search of a film's placings with PET-MAD (138 atoms): 113 s on 16 vCPUs (AMD EPYC).", "r²SCAN+rVV10 relaxation of a slab, 5 runs (48 to 138 atoms): 32 to 268 s each on 16 vCPUs (AMD EPYC, Intel Xeon).", "r²SCAN+rVV10 relaxation of a joined cell (138 atoms): 441 s on 16 vCPUs (AMD EPYC).", "r²SCAN+rVV10 relaxation of a bare slab, 2 runs (90 atoms): 67 to 159 s each on 16 vCPUs (AMD EPYC).", "r²SCAN+rVV10 relaxation of a bare film in the DFT code, 2 runs (48 atoms): 53 to 180 s each on 16 vCPUs (AMD EPYC).", "r²SCAN+rVV10 single point of a crystal (3 atoms): 4 s on 16 vCPUs (Intel Xeon).", "HSE06 single point of a crystal (3 atoms): 6 s on 16 vCPUs (AMD EPYC).", "r²SCAN+rVV10 single point of a joined cell (138 atoms): 126 s on 16 vCPUs (AMD EPYC)."]}